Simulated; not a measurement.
{"step": "CF3CCHC(CF3)O* → CF3CCHC(CF2)O* + F*", "face": "θ-CuAl₂(001)", "about": "Part of a network of reactions for the thermal atomic layer deposition of CuAl2 on itself. The slab was cut from the crystal at rev-vdW-DF2's lattice (a = 6.044, c = 4.870 Å), and is 7.1 Å thick, with its lowest 55% of atoms held and Al outermost. In rev-vdW-DF2 it had the lowest surface energy of 29 endings of 9 low-index faces that aren't polar, each in its smallest cell, at chemical potentials midway between those of the film's equilibria with its two neighbouring solids. In rev-vdW-DF2's tests of this slab with Cl, CO and an adatom, a finer k-mesh than the energies' moved an energy of adsorption by up to 0.07 eV (5.8%), a wider cell (where the site was the same) by 0.02 eV (1.8%), and more held layers by 0.10 eV (8.0%), where the percentages are of those energies' mean size. The film is taken to be this form of the crystal, though it may grow in another, or be amorphous.", "method": "Plane-wave PAW DFT in our DFT code. rev-vdW-DF2 made the structures and vibrations, from starts that learned potentials proposed, and r²SCAN+rVV10, optB88-vdW and RPBE are single points on those structures. optB88-vdW is close kin to rev-vdW-DF2, so their agreement shows little, and RPBE has no dispersion, so it binds large fragments too weakly. A star marks what is adsorbed. Each fragment is alone in its cell on a clean face, where a film that grows is crowded and rough. Energies are electronic, with no zero-point energy unless they say so. The slab is Al80Cu30, with its lowest 60 atoms held, in a cell of 1.83 nm² by 25 Å, with a dipole correction. Its k-mesh is 2×2 shifted for structures and 3×3 for energies, which are extrapolated from a Gaussian smearing of 0.2 eV. Each energy had a search for lower electronic states. rev-vdW-DF2's also tested for a magnet, and the other methods have spin only where it found one. Wavenumbers are with the slab held still, so by the reduced mass the stretch of a bond to one of its atoms is too low, by up to about half where that atom is much the lighter. Reactants and products are each at their lowest found, and apart, from runs that aren't among those timed here. Atoms count as bonded within 1.22 times the sum of their covalent radii plus 0.1 Å, and hollows of different stacking aren't told apart.", "search": "The learned potential PET-MAD began 18 scans and 40 guesses with the bonds half made, and refined the lowest, which it also tried at 24 other places. Another learned potential climbed from 32 copies of the lowest tops. DFT tried 3 of the lowest paths, and a lower one may exist. Moves between sites and conformers are taken to be faster than the step. One calculator jumped between all these structures, which is the likely cause of any warning on its trajectory's energy.", "known_errors": ["Against 15 barriers of small molecules on Ru, Rh, Ir and NiAl, derived from measurements (three are those of functionals that match molecular beams, one of them RPBE), the mean absolute error was 0.41 eV (46% of the mean size) in rev-vdW-DF2, 0.50 (55%) in r²SCAN+rVV10, 0.35 (39%) in optB88-vdW and 0.16 (18%) in RPBE. On average rev-vdW-DF2 put the 7 from the gas 0.56 eV (77%) too low, the 5 splittings on the surface 0.29 eV (31%) too low and the 3 recombinations 0.28 eV (22%) too high. In rev-vdW-DF2, 29 differences between them of over 0.2 eV (0.87 on average) were 58% off, and 86% had the right sign. So rev-vdW-DF2 missed our pass mark (0.2 eV and 25%, with differences under 50% off and 85% right in sign). RPBE met it. Trends between faces are barely tested. No measured case had a halogen, a precursor or a large ligand, or was on Mo or a silicide.", "A random 162 steps were searched again on PET-MAD alone, about three times as hard and from another seed. In rev-vdW-DF2 its top was over 0.1 eV lower (about 14% of a typical barrier) in 24, and that much higher in 11. Only 10 of the lower ones were converged saddles that lead to the products, and those were at most 0.5 eV lower.", "As a test of the program alone, VASP made r²SCAN+rVV10 single points on the same structures for 1099 steps of smaller fragments without spin. Its barriers differed from our DFT code's by a mean 0.004 eV (0.6% of their mean size), and by at most 0.03."], "outcome": "The top is a saddle that was converged on DFT's forces, with a negative curvature along its mode. DFT relaxations from its two sides gave the structures before and after it. Those could stop at 0.05 eV/Å, so either may be a shelf and no true minimum.", "top_above_the_reactants_eV": {"rev-vdW-DF2": 0.35, "r²SCAN+rVV10": 0.46, "optB88-vdW": 0.4, "RPBE": 0.37, "range": "0.11 eV, 28% of their mean size (0.11 eV without RPBE)"}, "reaction_energy_eV": {"rev-vdW-DF2": -1.98, "r²SCAN+rVV10": -1.88, "optB88-vdW": -2.04, "RPBE": -1.84, "range": "0.20 eV, 10% of their mean size (0.16 eV without RPBE)", "signs": "agree"}, "rates": {"about": "By transition-state theory, at kT/h over the highest in free energy of the top and the two sides, with no tunnelling, diffusion or count of equivalent paths. Where two fragments meet, a constant is per site, and is to be multiplied by both coverages. The adsorbate's atoms vibrate harmonically on a rigid slab, with imaginary modes and those under 50 cm⁻¹ raised to that, which understates the entropy of what is loosely bound.", "°C": [200, 300, 400], "forward": {"rev-vdW-DF2_zero_point_change_to_the_top_eV": -0.06, "rev-vdW-DF2_prefactor_over_the_top_at_300_°C_per_s": "1.0e+13", "log10_rate_constant_per_s": {"rev-vdW-DF2": [9.9, 10.5, 10.9], "r²SCAN+rVV10": [8.7, 9.5, 10.1], "optB88-vdW": [9.4, 10.1, 10.6], "RPBE": [9.7, 10.3, 10.8], "range": [1.2, 1.0, 0.8], "range_without_RPBE": [1.2, 1.0, 0.8]}}, "backward": {"rev-vdW-DF2_zero_point_change_to_the_top_eV": 0.03, "rev-vdW-DF2_prefactor_over_the_top_at_300_°C_per_s": "7.9e+12", "log10_rate_constant_per_s": {"rev-vdW-DF2": [-12.3, -7.9, -4.8], "r²SCAN+rVV10": [-12.3, -7.9, -4.8], "optB88-vdW": [-13.3, -8.7, -5.5], "RPBE": [-10.9, -6.7, -3.8], "range": [2.4, 2.0, 1.7], "range_without_RPBE": [1.0, 0.8, 0.7]}}}, "in_rev-vdW-DF2": {"apart": {"CF3CCHC(CF3)O*": "O to 2 Al; C to 1 Al (×2)", "F*": "F to 1 Al", "CF3CCHC(CF2)O*": "O to 2 Al; C to 1 Al (×2); C to 2 Al; F to 1 Al"}, "along_the_path": {"before": {"eV_against_the_top_on_the_structures_mesh": -0.34, "parting_C10–F11_Å": 1.36, "bonded": "O to 1 Al; C to 1 Al; C to 2 Al"}, "top": {"eV_against_the_top_on_the_structures_mesh": 0.0, "parting_C10–F11_Å": 1.59, "bonded": "O to 1 Al; C to 1 Al; C to 2 Al; F to 1 Al"}, "after": {"eV_against_the_top_on_the_structures_mesh": -1.66, "parting_C10–F11_Å": 3.41, "bonded": "O to 1 Al; C to 1 Al; C to 2 Al; F to 1 Al"}}, "at_the_top": {"bonds_to_the_slab_Å": {"O1–Al(s)": [1.83], "C3–Al(s)": [2.2], "C5–Al(s)": [2.05, 2.11], "F11–Al(s)": [2.13]}, "own_bonds_Å": {"O1–C2": 1.3, "C2–C3": 1.41, "C3–C5": 1.52, "C5–C6": 1.5, "C6–F7": 1.38, "C6–F8": 1.37, "C6–F9": 1.38, "C2–C10": 1.5, "C10–F11": 1.59, "C10–F12": 1.33, "C10–F13": 1.32}, "bader_charge_e": -2.73, "bader_charges_e": {"O1": -1.33, "C2": 0.72, "C3": -0.37, "C5": -1.1, "C6": 1.62, "F7": -0.66, "F8": -0.63, "F9": -0.63, "C10": 1.55, "F11": -0.69, "F12": -0.63, "F13": -0.62}, "work_function_eV": {"clean": 4.06, "with_it": 4.43}, "largest_move_of_a_slab_atom_Å": 0.57, "wavenumbers_cm-1": "432i 44 47 55 67 74 101 128 156 181 214 247 270 280 323 358 408 451 471 487 526 580 601 649 686 713 822 860 887 976 999 1028 1106 1133 1205 1223 1349 1449 2996", "structure_Å": "O1 0.00 0.00 1.97; C2 -1.02 -0.71 2.38; C3 -1.30 -2.04 2.03; H4 -2.19 -2.44 2.53; C5 -0.26 -3.08 1.62; C6 0.38 -3.62 2.86; F7 1.25 -4.65 2.60; F8 1.10 -2.69 3.56; F9 -0.53 -4.12 3.76; C10 -2.04 0.06 3.17; F11 -3.11 0.75 2.22; F12 -2.82 -0.66 3.96; F13 -1.56 1.10 3.81; Al(s) 0.54 0.53 0.30; Al(s) -1.97 -1.60 -0.02; Al(s) 1.04 -2.65 0.10; Al(s) -1.08 -4.56 0.37; Al(s) -3.82 0.63 0.22"}}, "notes": ["Whatever has over nine atoms other than H is in a wider cell than the rest. Each energy is taken against its own cell's clean slab."], "doubts": ["Some of these results are doubtful; see the notes after them."], "notes_on_the_results": {"doubts": ["CF3CCHC(CF3)O* moves an atom of the slab by 0.78 Å, so it doesn't simply lie on the face as that was cut."]}, "run_times": ["a search for a fragment's poses with the learned potential PET-MAD (123 atoms): 1,741 s on 16 vCPUs (AMD EPYC).", "a search for a step's saddles with the learned potential PET-MAD (123 atoms): 2,789 s on 16 vCPUs (AMD EPYC).", "rev-vdW-DF2 search for a saddle and its ends in our DFT code, with the learned potential PET-MAD choosing the steps, 2 runs (123 atoms): 695 to 1,612 s each on 16 vCPUs (AMD EPYC).", "rev-vdW-DF2 relaxation of a slab in our DFT code (110 atoms): 31 s on 16 vCPUs (AMD EPYC).", "rev-vdW-DF2 single point on a slab in our DFT code, with a search for lower electronic states, 3 runs (110 to 123 atoms): 31 to 357 s each on 16 vCPUs (AMD EPYC).", "r²SCAN+rVV10 single point on a slab in our DFT code, with a search for lower electronic states, 2 runs (110 to 123 atoms): 165 to 364 s each on 16 vCPUs (AMD EPYC).", "optB88-vdW single point on a slab in our DFT code, with a search for lower electronic states, 2 runs (110 to 123 atoms): 66 to 139 s each on 16 vCPUs (AMD EPYC).", "RPBE single point on a slab in our DFT code, with a search for lower electronic states, 2 runs (110 to 123 atoms): 41 to 108 s each on 16 vCPUs (AMD EPYC).", "searches for saddles and their ends with a learned potential, and not DFT (123 atoms): 26 s on one shared H100.", "rev-vdW-DF2 force constants of an adsorbate by finite differences in our DFT code, 3 runs (123 atoms): 767 to 1,299 s each on 16 vCPUs (AMD EPYC)."]}